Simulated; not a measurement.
{"formula": "BiNiUO6", "space_group": "P-3", "property": "altermagnetism and spin splitting", "method": {"name": "r²SCAN+U (U = 2.4 eV on Ni and 1 eV on uranium)", "program": "dft", "known_error": "Its classing of a given order agreed with a second analysis for all 137 antiferromagnets in our tests, so it is as sure as the calculated order and structure."}, "notes": ["The values leave out spin–orbit coupling.", "The remaining notes are on the crystal's structure and ground state.", "In our tests on oxides of divalent Mn or Ni, the gap in r²SCAN with a U was mostly too narrow, by up to 1.8 eV.", "r²SCAN+U can choose the wrong magnetic order, or give one to a crystal that really has none."], "caution": "The crystal's structure or ground state is in some doubt; see the notes after the results.", "structure": {"cell": {"a": 5.322, "c": 9.733}, "sites": [["Bi", "1a", 0, 0, 0], ["Bi", "1b", 0, 0, 0.5], ["Ni", "2d", "1/3", "2/3", 0.2413], ["U", "2d", "1/3", "2/3", 0.7574], ["O", "6g", 0.0012, 0.3608, 0.6437], ["O", "6g", 0.0068, 0.3331, 0.125]], "relaxed_in": "r²SCAN+U (U = 2.4 eV on Ni and 1 eV on uranium)", "starting_structure": "a calculated one from the Alexandria database"}, "values": {"is_altermagnet": false, "largest_spin_moment_within_a_sphere_μB": 1.66}, "ground_state": {"method": "r²SCAN+U", "program": "dft", "energy_above_hull_meV_per_atom": 63, "magnetic_order": "antiferromagnetic"}, "notes_on_the_results": {"notes": ["In the calculated order, spins are parallel out to 5.32 Å, and opposed in all of the Ni–Ni pairs at 5.61 Å and in none at 5.90 Å. The real crystal's pattern can be another.", "It isn't an altermagnet, since a translation takes one spin's atoms to the other's, which makes the two spins' bands the same at every k-point. None of the orders that were searched is one.", "The remaining notes are on the crystal's structure and ground state.", "The crystal's relaxation began in space group P-31c with 18 atoms in the primitive cell, and didn't keep that symmetry.", "The ground state's band edges weren't searched for again with spin–orbit coupling, so its gap with that may be too wide."]}}